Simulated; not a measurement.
{"formula": "MgNi6Zn5", "space_group": "Immm", "property": "Bader charges", "method": {"name": "r²SCAN, with Bader's analysis of the density", "program": "our DFT code", "known_error": "In our tests on over 100 crystals, our DFT code's and VASP's mean charges of an element differed by 0.01 e in the median, and by about 0.3 e at most, in perchlorates, where our DFT code's match a calculation with all the electrons."}, "notes": ["Sites are numbered by element in the order of the structure's list, and are given only where an element's atoms differ by 0.05 e or more.", "A Bader charge is not an oxidation state: in a salt it's usually smaller, and in an alloy it also counts how the atoms share the space.", "Our own script averages the atoms' charges, and gives any maximum of the density on a bond between two like atoms of a non-metal or metalloid to those atoms.", "Electrons between the atoms, as in an electride, count as an atom's unless the density has a maximum there."], "values": {"mean_charges_e": {"Mg": 1.58, "Ni": -0.39, "Zn": 0.15}, "charges_of_unlike_sites_e": {"Ni1": -0.47, "Ni2": -0.35, "Zn1": 0.2, "Zn2": 0.23, "Zn3": 0.05}, "mean_basin_volumes_Å3": {"Mg": 4.9, "Ni": 13.1, "Zn": 11.7}}, "structure": {"cell": {"a": 3.856, "b": 6.372, "c": 11.56}, "sites": [["Mg", "2a", 0, 0, 0], ["Ni", "4h", 0, 0.2378, 0.5], ["Ni", "8l", 0, 0.2561, 0.1694], ["Zn", "2d", 0.5, 0, 0.5], ["Zn", "4i", 0, 0, 0.3305], ["Zn", "4j", 0.5, 0, 0.164]], "relaxed_in": "r²SCAN", "starting_structure": "a calculated one from the Alexandria database"}, "ground_state": {"method": "r²SCAN", "program": "our DFT code", "energy_above_hull_meV_per_atom": 16, "magnetic_order": "none"}, "run_times": {"this_property": ["Our DFT code, r²SCAN single point with Bader charges (12 atoms, 648 k-points): 65 s on 4 vCPUs (AMD EPYC)."]}}